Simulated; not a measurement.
{"formula": "Hf2Co3Si4", "space_group": "Pbcn", "property": "surface energy and work function", "of": {"face": "(1 1 0)", "termination": "Hf, with Co2Si at 0.39 Å beneath it as cut"}, "method": {"name": "r²SCAN on a slab", "program": "dft"}, "notes": ["The cut breaks 17.4 Hf–Co (2.66 to 3.05 Å), 17.4 Hf–Si (2.72 to 2.91 Å), 10.5 Co–Si (2.28 to 2.30 Å), 3.5 Co–Co (2.60 Å), 3.5 Hf–Hf (3.25 Å) and 3.5 Si–Si (2.58 Å) bonds per nm², for the two new faces together.", "The slab is bare and stoichiometric. A learned potential (PET-OMat) chose its cut and starting positions, from which r²SCAN relaxed it.", "The values leave out spin–orbit coupling."], "caution": "Some of these results are doubtful; see the notes after them.", "structure": {"cell": {"a": 6.681, "b": 5.158, "c": 13.584}, "sites": [["Hf", "8d", 0.1015, 0.23, 0.1456], ["Co", "4c", 0, 0.7237, 0.25], ["Co", "8d", 0.2227, 0.0066, 0.4818], ["Si", "8d", 0.0178, 0.2846, 0.5685], ["Si", "8d", 0.2463, 0.0208, 0.8133]], "relaxed_in": "r²SCAN", "starting_structure": "a calculated one from the Materials Project", "slab": {"atoms": 108, "thickness_A": 12.2, "surface_cell": {"a": 8.44, "b": 13.58, "gamma": 90.0}}}, "values": {"surface_energy_J_per_m2": null, "work_function_eV": null}, "ground_state": {"method": "r²SCAN", "program": "dft", "energy_above_hull_meV_per_atom": 0, "magnetic_order": "none"}, "notes_on_the_results": {"notes": ["More than 3.5 Å below the face, neighbouring atoms move 0.5 Å against each other as the slab relaxes, so it may no longer be a piece of this crystal. So its figures are unreliable, and none is given as a value.", "The remaining notes are on the crystal's structure and ground state.", "An estimate puts this formula's other structure higher. It rests on a stored DFT result in the DFT code's r²SCAN."], "on_the_method": {"known_error": "None applies, since it gives no value."}}, "run_times": {"this_property": ["The learned potential PET-OMat, first guess at the structure, which DFT may not use (36 atoms): 8 s on 4 vCPUs (Intel Xeon).", "The learned potential PET-OMat, screening and relaxations of candidate slabs, 4 runs: from 87 s (at most 112 atoms, 1 face) to 5.7 min (at most 112 atoms, 11 faces) on 16 vCPUs, summing to 11 min.", "r²SCAN relaxation in a fixed cell, 6 runs (cell with vacuum): from 1.9 min (36 atoms, 42 k-points, 6 steps) to 5.6 min (108 atoms, 15 k-points, 6 steps) on 16 vCPUs (Intel Xeon), summing to 23 min.", "r²SCAN single point, 10 runs: from 85 s (36 atoms, 495 k-points) to 6.3 min (108 atoms, 28 k-points, cell with vacuum) on 16 vCPUs, summing to 31 min.", "Together these used 17 vCPU-hours.", "These runs were for 6 cuts of its faces together."]}}